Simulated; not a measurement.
{"step": "CoH(PF3)* → CoH* + PF3*", "face": "CoSi₂(111)", "about": "Part of a network of reactions for the thermal atomic layer deposition of CoSi2 on itself. The slab was cut from the crystal at rev-vdW-DF2's lattice (a = 5.349 Å), and is 10.7 Å thick, with its lowest 50% of atoms held and Si outermost. In rev-vdW-DF2 it had the lowest surface energy of 18 endings of 9 low-index faces that aren't polar, each in its smallest cell, at chemical potentials midway between those of the film's equilibria with its two neighbouring solids. In rev-vdW-DF2's tests of this slab with Cl, CO and an adatom, a finer k-mesh than the energies' moved an energy of adsorption by up to 0.02 eV (1.6%), a wider cell (where the site was the same) by 0.01 eV (1.2%), and more held layers by 0.09 eV (7.5%), where the percentages are of those energies' mean size.", "method": "Plane-wave PAW DFT in our DFT code. rev-vdW-DF2 made the structures and vibrations, from starts that learned potentials proposed, and r²SCAN+rVV10, optB88-vdW and RPBE are single points on those structures. optB88-vdW is close kin to rev-vdW-DF2, so their agreement shows little, and RPBE has no dispersion, so it binds large fragments too weakly. A star marks what is adsorbed. Each fragment is alone in its cell on a clean face, where a film that grows is crowded and rough. Energies are electronic, with no zero-point energy unless they say so. The slab is Co36Si72, with its lowest 54 atoms held, in a cell of 1.12 nm² by 27.5 Å, with a dipole correction. Its k-mesh is 2×2 shifted for structures and 3×3 shifted for energies, which are extrapolated from a Gaussian smearing of 0.2 eV. Each energy had a search for lower electronic states. rev-vdW-DF2's also tested for a magnet, and the other methods have spin only where it found one. Wavenumbers are with the slab held still, so by the reduced mass the stretch of a bond to one of its atoms is too low, by up to about half where that atom is much the lighter. Reactants and products are each at their lowest found, and apart, from runs that aren't among those timed here. Atoms count as bonded within 1.22 times the sum of their covalent radii plus 0.1 Å, and hollows of different stacking aren't told apart.", "search": "The learned potential PET-MAD began 18 scans and 40 guesses with the bonds half made, and refined the lowest, which it also tried at 24 other places. Another learned potential climbed from 32 copies of the lowest tops. DFT tried 4 of the lowest paths, and a lower one may exist. Moves between sites and conformers are taken to be faster than the step. One calculator jumped between all these structures, which is the likely cause of any warning on its trajectory's energy.", "known_errors": ["Against 15 barriers of small molecules on Ru, Rh, Ir and NiAl, derived from measurements (three are those of functionals that match molecular beams, one of them RPBE), the mean absolute error was 0.41 eV (46% of the mean size) in rev-vdW-DF2, 0.50 (55%) in r²SCAN+rVV10, 0.35 (39%) in optB88-vdW and 0.16 (18%) in RPBE. On average rev-vdW-DF2 put the 7 from the gas 0.56 eV (77%) too low, the 5 splittings on the surface 0.29 eV (31%) too low and the 3 recombinations 0.28 eV (22%) too high. In rev-vdW-DF2, 29 differences between them of over 0.2 eV (0.87 on average) were 58% off, and 86% had the right sign. So rev-vdW-DF2 missed our pass mark (0.2 eV and 25%, with differences under 50% off and 85% right in sign). RPBE met it. Trends between faces are barely tested. No measured case had a halogen, a precursor or a large ligand, or was on Mo or a silicide.", "In all 26 whole reactions that were checked against tabulated enthalpies (of metal halides, carbonyls and RuO₄), all four methods put the way from the gaseous precursor to the film too far uphill, by a mean 1.6 to 1.9 eV a molecule (47% to 57% of the mean size). Their spread doesn't show this error, and how it's shared among the steps is unknown.", "A random 162 steps were searched again on PET-MAD alone, about three times as hard and from another seed. In rev-vdW-DF2 its top was over 0.1 eV lower (about 14% of a typical barrier) in 24, and that much higher in 11. Only 10 of the lower ones were converged saddles that lead to the products, and those were at most 0.5 eV lower.", "As a test of the program alone, VASP made r²SCAN+rVV10 single points on the same structures for 1099 steps of smaller fragments without spin. Its barriers differed from our DFT code's by a mean 0.004 eV (0.6% of their mean size), and by at most 0.03."], "outcome": "The top is a saddle that was converged on DFT's forces, with a negative curvature along its mode. DFT relaxations from its two sides gave the structures before and after it. Those could stop at 0.05 eV/Å, so either may be a shelf and no true minimum.", "top_above_the_reactants_eV": {"rev-vdW-DF2": 1.51, "r²SCAN+rVV10": 1.79, "optB88-vdW": 1.44, "RPBE": 1.36, "range": "0.43 eV, 28% of their mean size (0.35 eV without RPBE)"}, "reaction_energy_eV": {"rev-vdW-DF2": 0.48, "r²SCAN+rVV10": 0.34, "optB88-vdW": 0.53, "RPBE": 0.62, "range": "0.28 eV, 57% of their mean size (0.19 eV without RPBE)", "signs": "agree"}, "rates": {"about": "By transition-state theory, at kT/h over the highest in free energy of the top and the two sides, with no tunnelling, diffusion or count of equivalent paths. Where two fragments meet, a constant is per site, and is to be multiplied by both coverages. The adsorbate's atoms vibrate harmonically on a rigid slab, with imaginary modes and those under 50 cm⁻¹ raised to that, which understates the entropy of what is loosely bound.", "°C": [200, 300, 400], "forward": {"rev-vdW-DF2_zero_point_change_to_the_top_eV": -0.05, "rev-vdW-DF2_prefactor_over_the_top_at_300_°C_per_s": "5.7e+13", "log10_rate_constant_per_s": {"rev-vdW-DF2": [-1.9, 0.9, 2.9], "r²SCAN+rVV10": [-4.8, -1.5, 0.8], "optB88-vdW": [-1.1, 1.5, 3.4], "RPBE": [-0.3, 2.2, 4.0], "range": [4.5, 3.7, 3.2], "range_without_RPBE": [3.7, 3.0, 2.6]}}, "backward": {"rev-vdW-DF2_zero_point_change_to_the_top_eV": -0.04, "rev-vdW-DF2_prefactor_over_the_top_at_300_°C_per_s": "1.1e+14", "log10_rate_constant_per_s": {"rev-vdW-DF2": [3.4, 5.3, 6.7], "r²SCAN+rVV10": [-0.9, 1.7, 3.6], "optB88-vdW": [4.7, 6.4, 7.6], "RPBE": [6.5, 7.9, 8.9], "range": [7.4, 6.2, 5.3], "range_without_RPBE": [5.6, 4.7, 4.0]}}}, "in_rev-vdW-DF2": {"apart": {"CoH(PF3)*": "Co to 3 Co and 4 Si; H to 1 Co", "CoH*": "Co to 3 Co and 4 Si; H to 1 Co", "PF3*": "P to 1 Co"}, "along_the_path": {"before": {"eV_against_the_top_on_the_structures_mesh": -1.5, "parting_Co1–P3_Å": 2.06, "bonded": "Co to 3 Co and 4 Si; H to 1 Co"}, "top": {"eV_against_the_top_on_the_structures_mesh": 0.0, "parting_Co1–P3_Å": 3.46, "bonded": "Co to 3 Co and 4 Si; H to 1 Co"}, "after": {"eV_against_the_top_on_the_structures_mesh": -0.03, "parting_Co1–P3_Å": 3.65, "bonded": "Co to 3 Co and 4 Si; H to 1 Co"}}, "at_the_top": {"bonds_to_the_slab_Å": {"Co1–Si(s)": [2.2, 2.29, 2.3, 2.35], "Co1–Co(s)": [2.45, 2.56, 2.56], "H6–Co(s)": [1.71]}, "own_bonds_Å": {"F2–P3": 1.59, "P3–F4": 1.59, "P3–F5": 1.6, "Co1–H6": 1.64}, "bader_charge_e": -0.49, "bader_charges_e": {"Co1": -0.22, "F2": -0.8, "P3": 2.34, "F4": -0.79, "F5": -0.8, "H6": -0.22}, "work_function_eV": {"clean": 5.15, "with_it": 5.21}, "d_band_centre_of_the_bonded_atoms_when_clean_eV": -1.26, "largest_move_of_a_slab_atom_Å": 0.2, "wavenumbers_cm-1": "40i 8 15 29 37 54 165 203 215 229 315 322 445 778 789 809 912 1340", "structure_Å": "Co1 0.00 0.00 0.64; F2 -2.02 -2.22 3.24; P3 -1.68 -0.70 3.58; F4 -2.06 -0.75 5.13; F5 -0.10 -0.86 3.75; H6 1.44 -0.68 1.03; Si(s) -0.07 0.04 -1.56; Co(s) -0.06 2.21 -0.65; Co(s) 1.83 -1.06 -0.59; Co(s) -1.95 -1.05 -0.66; Si(s) -1.98 1.15 0.12; Si(s) -0.15 -2.23 0.12; Si(s) 1.85 1.26 0.14"}}, "run_times": ["a search for a fragment's poses with the learned potential PET-MAD (114 atoms): 1,258 s on 16 vCPUs (AMD EPYC).", "a search for a step's saddles with the learned potential PET-MAD (114 atoms): 1,334 s on 16 vCPUs (AMD EPYC).", "rev-vdW-DF2 search for a saddle and its ends in our DFT code, with the learned potential PET-MAD choosing the steps, 2 runs (114 atoms): 578 to 2,047 s each on 16 vCPUs (AMD EPYC).", "rev-vdW-DF2 relaxation of a slab in our DFT code (108 atoms): 32 s on 16 vCPUs (AMD EPYC).", "rev-vdW-DF2 single point on a slab in our DFT code, with a search for lower electronic states, 3 runs (108 to 114 atoms): 19 to 900 s each on 16 vCPUs (AMD EPYC, Intel Xeon).", "r²SCAN+rVV10 single point on a slab in our DFT code, with a search for lower electronic states, 2 runs (108 to 114 atoms): 115 to 264 s each on 16 vCPUs (AMD EPYC, Intel Xeon).", "optB88-vdW single point on a slab in our DFT code, with a search for lower electronic states, 2 runs (108 to 114 atoms): 45 to 67 s each on 16 vCPUs (AMD EPYC).", "RPBE single point on a slab in our DFT code, with a search for lower electronic states, 2 runs (108 to 114 atoms): 34 to 56 s each on 16 vCPUs (AMD EPYC).", "searches for saddles and their ends with a learned potential, and not DFT (114 atoms): 28 s on one shared H100.", "rev-vdW-DF2 force constants of an adsorbate by finite differences in our DFT code (114 atoms): 459 s on 16 vCPUs (AMD EPYC)."]}